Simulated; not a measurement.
{"formula": "RbGa(SeO4)2", "space_group": "P-3", "property": "band gap", "method": {"name": "HSE06, without phonons or spin–orbit coupling, but for the values that name the coupling", "program": "dft", "known_error": "In our tests on crystals other than halides to which it gave 4 to 6 eV, HSE06 missed 14 measured band gaps by 0.4 eV on average, nearly always too narrow, and 28 edges of absorption by as much, either way."}, "structure": {"cell": {"a": 4.948, "c": 8.611}, "sites": [["Rb", "1a", 0, 0, 0], ["Ga", "1b", 0, 0, 0.5], ["Se", "2d", "1/3", "2/3", 0.3021], ["O", "2d", "1/3", "2/3", 0.1144], ["O", "6g", 0.0345, 0.3336, 0.3634]], "relaxed_in": "r²SCAN", "starting_structure": "a calculated one from the Alexandria database"}, "values": {"band_gap_eV": 5.3, "gap_type": "indirect", "valence_top_at": "A", "conduction_bottom_at": "Γ", "least_direct_gap_eV": 5.45, "least_direct_gap_at": "Γ", "band_gap_with_spin_orbit_eV": 5.29}, "ground_state": {"method": "r²SCAN", "program": "dft", "energy_above_hull_meV_per_atom": 0, "band_gap_eV": 4.02, "magnetic_order": "none"}, "notes_on_the_results": {"notes": ["The gap with spin–orbit coupling is HSE06's, less the 0.01 eV that the coupling takes from the gap in r²SCAN on this structure."]}, "run_times": {"this_property": ["HSE06 single point with band energies (12 atoms, 36 k-points, bands at 2 k-points): 11 s on 16 vCPUs (AMD EPYC).", "r²SCAN+SOC single point with band energies (12 atoms, 75 k-points, with a search for the band edges over many further k-points): 8 s on 16 vCPUs (AMD EPYC).", "Together these used 5.1 vCPU-minutes.", "Of these, the runs added for a study of the band edges with spin–orbit coupling (methods run: r²SCAN+SOC) used 2.1 vCPU-minutes.", "A calculation may also rest on runs that weren't added for it."]}}